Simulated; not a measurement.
{"formula": "SrNiCuSi2", "space_group": "I-4m2", "property": "orbital make-up of the electronic states", "method": {"name": "r²SCAN, with Löwdin's projections of the states", "program": "our DFT code", "known_error": "In our tests on 61 crystals, our DFT code and VASP agreed within 0.05 eV on a centre and 1 point on a share nine times in ten, but another choice of orbitals often changes a share by 10 to 60% of itself, and typically moves a centre by 0.1 eV, or by 0.3 for an early metal's d and 0.7 for a metal's p."}, "notes": ["Our DFT code projects the states on free atoms' orbitals, made orthogonal by Löwdin's method, and our own script averages over energy, so counts and shares are approximate.", "A shell's centre is the mean energy of the middle 80% of its filled states, over all its element's atoms, and its marks are the means around their 10% and 90% points. Its count includes its share of the bonds, so a formally empty shell has one too.", "Energies are from the Fermi level, and states are counted down to −12 eV, or −17 for Si 3p. A shell may have gaps between its marks, so its centre is a mean and needn't be a level. Weight in a distant band can pull a mark far out, and the centre too.", "Densities of states are of both spins, and are converged to about 5%, except beside narrow peaks and in dips. Those at the Fermi level are averaged over about 0.1 eV, so beside a steep edge they take in its tail.", "The rest of the states lies in shells that aren't named, such as most elements' outer s, or in no orbital, as between the atoms. Most metals' empty p shells aren't projected on, so their neighbours' counts and shares take in part of that weight.", "The empty d shell of Sr is projected on for the shares, and not for the counts.", "The d shell of Sr is wide enough to take in part of the neighbours' states, so its weight at the Fermi level can be too high."], "values": {"filled_shells": {"Ni 3d": {"electrons_per_atom": 8.9, "centre_eV": -1.96, "lower_mark_eV": -3.1, "upper_mark_eV": -0.7}, "Cu 3d": {"electrons_per_atom": 9.7, "centre_eV": -3.69, "lower_mark_eV": -4.5, "upper_mark_eV": -2.4}, "Si 3p": {"electrons_per_atom": 3.4, "centre_eV": -2.99, "lower_mark_eV": -5.7, "upper_mark_eV": -0.5}}, "states_at_the_fermi_level_per_eV_per_atom": 0.52, "mean_states_per_eV_per_atom_in_ranges_from_the_fermi_level": {"−1.5 to 0 eV": 0.68, "−0.3 to 0 eV": 0.56, "0 to 0.3 eV": 0.44, "0 to 1.5 eV": 0.32}, "shares_at_the_fermi_level_percent": {"Si 3p": 36, "Ni 3d": 29, "Sr 4d": 18, "Cu 3d": 6, "the rest": 10}, "states_at_the_fermi_level_per_eV_per_atom_of_its_element": {"Sr 4d": 0.48, "Ni 3d": 0.76, "Cu 3d": 0.16, "Si 3p": 0.47}}, "structure": {"cell": {"a": 4.13, "c": 9.855}, "sites": [["Sr", "2a", 0, 0, 0], ["Ni", "2c", 0, 0.5, 0.25], ["Cu", "2d", 0, 0.5, 0.75], ["Si", "4e", 0, 0, 0.3676]], "relaxed_in": "r²SCAN", "starting_structure": "a calculated one from the Alexandria database"}, "ground_state": {"method": "r²SCAN", "program": "our DFT code", "energy_above_hull_meV_per_atom": 57, "magnetic_order": "none"}, "notes_on_the_results": {"notes": ["Within 1.5 eV of the Fermi level the density of states, per eV and atom and averaged over about 0.1 eV, is highest (1.09) at −1.10 eV. It stays above half of that from −1.33 to −0.08 eV. Within 1.5 eV of the Fermi level it is lowest (0.19) at the upper end of that range."]}, "run_times": {"this_property": ["Our DFT code, r²SCAN single point with density of states, 2 runs (5 atoms, 9×9×9 k-mesh, 17×17×17 k-mesh for the density of states): 44 to 52 s each on 4 vCPUs (AMD EPYC).", "Of these, the runs added for the analysis of the shells (methods run: r²SCAN) used 2.9 vCPU-minutes.", "Of these, the runs added for the analysis of the Fermi level (methods run: r²SCAN) used 3.5 vCPU-minutes.", "A calculation may also rest on runs that weren't added for it."]}}